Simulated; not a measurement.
{"material": "amorphous SiO₂/largely crystalline HfO₂ with an oxide layer of 50% Be and 50% La, at 3.6×10¹⁴ cations/cm²", "family": "thinner and thicker dipole layers between amorphous silica and largely crystalline hafnia", "design": {"dopant": "La", "codopant": "Be", "share": 50, "cations": 4}, "added_cations_1e14_per_cm2": {"Be": 1.81, "La": 1.81}, "method": "Learned potentials made this structure. NEP89 quenched the two films, and PET-MAD relaxed them, and then, with every mass set to 25 u, melted the middle of the stack at 5000 K, held it at 3200 K for 4.5 ps, cooled it to 1400 K in 9 ps and then to 100 K, and relaxed it. r²SCAN at 500 eV (PAW, Γ point, dipole correction) then relaxed it for up to 12 steps, towards 0.12 eV/Å. Atoms tagged 0 stayed where the potentials put them, and those tagged 2 moved as one body. The undoped stacks' and crystalline oxides' values were calculated beforehand in the DFT code, with the same PAW files. A threshold shift is the vacuum step of a blank, which is the same stack with a layer of HfO₂, less this stack's. The blank's layer has as many cations as this one. What HSE06 adds to the blank is taken from a blank with eight. No cell was tested for whether bonds still join the silica to the hafnia.", "check_against_measurements": "At this dose the method failed its check. With La, Al and Y, mean shifts from the blank were 0.165 V off, where predicting no shift gives 0.166, though the three came out in the measured order. From the stack with no layer, which wasn't the check's zero, they were 0.05 V off. The measured values were interpolated or scaled from other doses, and the other elements and quantities are unchecked at this one. No measured shift was compared for Be. Measured with La alone, in other stacks: −55 mV for each 10¹⁴/cm² (Suarez-Segovia et al., IEEE Electron Device Letters), and −0.35 V from a cap of unknown dose (Sato et al., VLSI Symposium 2008).", "limits": "There is no silicon channel, gate metal or fixed charge, and the layer was put at the interface by hand. The potentials have no explicit long-range electrostatics. PET-MAD's energies favour large dipoles more than r²SCAN's do, so it probably exaggerates differences between layers. The slab's free faces can set its gap. The melt's height is fixed by an assumed volume for each oxide, which the added thickness mostly repeats.", "note": "This is one small glass. Its step scatters from glass to glass by 0.6 to 1.2 V, depending on the layer, so only the mean of many is a prediction. A state's shares are as the DFT code divides it among the atoms, and another division would give other shares.", "zero_of_the_shifts": "The blank only adds HfO₂ to HfO₂, which should shift nothing, yet its vacuum step lies 0.21 ± 0.05 V from that of the stack with no layer, for an unknown cause. So the zero of these shifts is unsure by about that much, and those from the blank were mostly more negative than the measured ones.", "threshold_shift_of_all_cells_V": {"mean": -0.301, "standard_error": 0.077, "cells": 127, "mean_from_the_stack_with_no_layer": -0.089}, "r2SCAN": {"vacuum_step_hafnia_less_silica_eV": -0.359, "slab_gap_eV": 4.07, "highest_filled_state_shares": {"O": 0.95, "Si": 0.0, "Hf": 0.05, "Be": 0.0, "La": 0.0}, "lowest_empty_state_shares": {"O": 0.12, "Si": 0.01, "Hf": 0.05, "Be": 0.0, "La": 0.82}, "threshold_shift_V": -1.428, "largest_force_left_eV_per_angstrom": 0.078, "dopants": {"Be": {"effective_coordination_number": 2.95, "oxygen_bond_angstrom": 1.565, "share_of_its_oxygens_on_Si": 0.33, "share_of_its_oxygens_on_Hf": 0.83}, "La": {"effective_coordination_number": 3.2, "oxygen_bond_angstrom": 2.269, "share_of_its_oxygens_on_Si": 0.86, "share_of_its_oxygens_on_Hf": 0.14}}, "Si_O_Si_bridges": 40, "oxygens_on_one_Si": 16, "O_O_bonds": 0}, "structure_from_the_learned_potentials": {"cell_angstrom": [10.5, 10.5, 28.0], "elements": "O O O O O Si Si O Si Si Si Si O O O O O O Si O O O Si O Si Si O Si Si O O O O O O Si O O O O Si O O O O Si Si Si O O O Si Si Si O O O O O O O Si O O O Si O O Si Si O O Hf O O O Hf Hf O O O O Hf O O Hf O O Hf O Hf O O O Hf O O O O O Hf Hf O O O O O O O Hf O O O O O O O Hf Hf Hf Hf O O O O O Hf O O Hf Hf O O Hf Hf O O Hf Hf O Hf Hf O O O Be La La Be O O O O", "tags": "000111011101001011000011101100111010001100010100101011000010011110001111122112112121112111222211122221122222211211121122211122222212112112111221111111111", "positions_angstrom": [[0.65, 7.372, 8.784], [7.923, 1.244, 9.013], [8.606, 9.774, 6.0], [9.721, 1.105, 14.413], [3.219, 9.135, 9.981], [8.084, 6.503, 10.105], [7.054, 9.508, 6.443], [9.294, 5.414, 10.141], [8.025, 2.822, 9.335], [5.59, 9.604, 13.543], [3.577, 5.791, 7.375], [2.912, 0.856, 12.997], [9.646, 9.429, 8.308], [1.666, 3.479, 5.448], [6.887, 6.434, 11.116], [0.365, 2.667, 7.546], [5.791, 2.17, 14.66], [3.025, 5.5, 11.392], [6.63, 6.561, 7.178], [2.725, 1.775, 7.07], [2.504, 6.864, 6.776], [7.392, 6.573, 8.623], [0.509, 0.336, 15.051], [4.854, 8.642, 14.695], [1.878, 4.876, 15.433], [6.426, 0.661, 8.75], [5.481, 0.965, 10.059], [4.855, 2.909, 13.537], [10.016, 9.482, 6.74], [9.395, 3.806, 5.676], [9.316, 2.882, 10.275], [8.989, 7.912, 10.363], [2.063, 9.027, 17.676], [0.58, 0.2, 6.557], [5.516, 2.599, 12.095], [1.262, 1.297, 7.559], [8.175, 3.65, 7.988], [7.003, 2.709, 5.749], [6.594, 3.341, 9.927], [3.881, 3.314, 10.105], [0.353, 3.848, 6.4], [1.536, 0.612, 8.988], [5.041, 6.431, 7.467], [2.361, 0.691, 11.481], [3.737, 4.37, 6.629], [2.269, 6.343, 12.622], [5.783, 1.675, 6.058], [3.136, 2.977, 6.064], [5.061, 4.438, 14.015], [4.432, 2.27, 5.331], [10.124, 9.41, 17.981], [7.929, 3.869, 6.402], [2.737, 4.5, 10.132], [2.047, 10.177, 10.236], [6.676, 9.743, 8.016], [6.801, 7.912, 6.273], [5.627, 1.62, 7.693], [6.175, 0.134, 5.617], [1.732, 0.307, 13.961], [0.434, 5.36, 7.016], [0.163, 8.031, 6.323], [10.248, 8.517, 9.5], [0.6, 9.363, 10.602], [7.096, 9.439, 18.602], [10.091, 4.157, 12.36], [0.928, 6.899, 7.229], [2.892, 5.455, 8.807], [7.207, 5.324, 6.291], [5.293, 2.56, 10.517], [10.147, 4.178, 10.764], [1.189, 4.045, 10.228], [0.82, 6.927, 12.319], [7.767, 1.421, 14.9], [1.564, 0.188, 20.656], [10.308, 8.293, 22.666], [6.89, 6.649, 19.022], [3.724, 9.052, 16.471], [3.311, 1.604, 21.139], [4.823, 8.387, 17.938], [3.304, 2.392, 13.375], [6.812, 0.235, 22.611], [3.185, 1.252, 18.931], [10.309, 6.853, 21.142], [2.991, 3.777, 15.822], [2.3, 5.519, 14.006], [8.563, 5.81, 18.328], [5.06, 7.968, 20.852], [3.146, 6.795, 19.087], [1.334, 0.3, 18.408], [3.816, 4.526, 18.441], [5.06, 9.441, 22.241], [8.571, 5.439, 20.657], [3.31, 0.235, 22.612], [8.557, 7.965, 20.855], [3.416, 2.829, 17.53], [4.456, 0.334, 16.889], [8.92, 6.567, 13.878], [6.806, 8.294, 22.669], [5.06, 2.719, 20.849], [6.812, 5.484, 22.611], [5.061, 4.19, 22.24], [0.448, 7.967, 16.698], [10.478, 9.245, 15.166], [10.313, 5.484, 22.616], [3.311, 5.486, 22.614], [3.311, 8.295, 22.667], [8.572, 0.188, 20.657], [1.563, 5.438, 20.657], [10.313, 0.233, 22.614], [8.61, 0.173, 18.454], [1.138, 0.858, 16.458], [8.561, 2.716, 20.854], [9.277, 6.839, 16.772], [6.959, 10.277, 14.104], [10.236, 1.333, 19.044], [1.56, 7.966, 20.856], [8.038, 1.059, 16.742], [1.788, 5.284, 18.608], [3.309, 6.855, 21.141], [6.808, 6.855, 21.142], [1.561, 9.44, 22.242], [2.42, 8.124, 15.237], [1.57, 3.417, 18.104], [1.648, 6.029, 16.642], [5.065, 0.192, 20.656], [10.312, 3.044, 22.663], [8.561, 9.439, 22.241], [6.809, 3.045, 22.665], [1.563, 2.716, 20.852], [1.563, 4.19, 22.241], [6.1, 4.203, 15.713], [3.313, 3.044, 22.666], [5.986, 8.818, 12.215], [4.987, 6.279, 18.419], [6.81, 1.606, 21.141], [10.464, 6.32, 18.979], [0.388, 4.284, 15.254], [8.564, 4.19, 22.241], [5.414, 10.345, 18.615], [6.778, 1.538, 18.983], [9.414, 4.721, 14.089], [10.312, 1.603, 21.14], [5.062, 5.44, 20.655], [7.723, 4.099, 17.748], [3.394, 7.524, 12.74], [3.497, 7.997, 14.167], [9.656, 8.315, 12.918], [4.834, 7.62, 10.803], [6.817, 2.837, 18.045], [5.516, 5.863, 16.574], [5.51, 2.976, 17.184], [4.305, 0.066, 13.195], [7.923, 3.609, 14.842]]}, "structure_after_r2SCAN": {"cell_angstrom": [10.5, 10.5, 28.0], "elements": "O O O O O Si Si O Si Si Si Si O O O O O O Si O O O Si O Si Si O Si Si O O O O O O Si O O O O Si O O O O Si Si Si O O O Si Si Si O O O O O O O Si O O O Si O O Si Si O O Hf O O O Hf Hf O O O O Hf O O Hf O O Hf O Hf O O O Hf O O O O O Hf Hf O O O O O O O Hf O O O O O O O Hf Hf Hf Hf O O O O O Hf O O Hf Hf O O Hf Hf O O Hf Hf O Hf Hf O O O Be La La Be O O O O", "tags": "000111011101001011000011101100111010001100010100101011000010011110001111122112112121112111222211122221122222211211121122211122222212112112111221111111111", "positions_angstrom": [[0.65, 7.372, 8.784], [7.923, 1.244, 9.013], [8.606, 9.774, 6.0], [9.416, 1.618, 14.581], [3.22, 9.197, 10.035], [8.062, 6.558, 10.119], [7.054, 9.508, 6.443], [9.211, 5.415, 10.263], [8.027, 2.825, 9.346], [5.295, 9.822, 13.705], [3.577, 5.791, 7.375], [2.642, 1.086, 13.01], [9.646, 9.429, 8.308], [1.666, 3.479, 5.448], [6.908, 6.645, 11.187], [0.365, 2.667, 7.546], [5.42, 2.447, 14.703], [2.989, 5.599, 11.43], [6.63, 6.561, 7.178], [2.725, 1.775, 7.07], [2.504, 6.864, 6.776], [7.392, 6.573, 8.623], [0.2, 0.687, 15.059], [4.613, 8.779, 14.808], [1.941, 4.992, 15.553], [6.426, 0.661, 8.75], [5.464, 0.978, 10.041], [4.652, 3.088, 13.416], [10.016, 9.482, 6.74], [9.395, 3.806, 5.676], [9.325, 2.895, 10.275], [8.998, 7.932, 10.35], [2.008, 9.4, 17.807], [0.58, 0.2, 6.557], [5.429, 2.528, 12.108], [1.262, 1.297, 7.559], [8.175, 3.65, 7.988], [7.003, 2.709, 5.749], [6.597, 3.335, 9.965], [3.871, 3.382, 10.146], [0.353, 3.848, 6.4], [1.536, 0.612, 8.988], [5.041, 6.431, 7.467], [2.278, 0.77, 11.47], [3.737, 4.37, 6.629], [2.175, 6.398, 12.664], [5.783, 1.675, 6.058], [3.136, 2.977, 6.064], [4.915, 4.661, 13.682], [4.432, 2.27, 5.331], [10.078, 9.77, 18.043], [7.929, 3.869, 6.402], [2.716, 4.566, 10.178], [2.019, 10.212, 10.264], [6.676, 9.743, 8.016], [6.801, 7.912, 6.273], [5.627, 1.62, 7.693], [6.175, 0.134, 5.617], [1.329, 0.734, 13.875], [0.434, 5.36, 7.016], [0.163, 8.031, 6.323], [10.263, 8.53, 9.508], [0.606, 9.374, 10.599], [7.06, 9.726, 18.803], [10.06, 4.068, 12.447], [0.928, 6.899, 7.229], [2.892, 5.455, 8.807], [7.207, 5.324, 6.291], [5.268, 2.563, 10.521], [10.114, 4.186, 10.853], [1.162, 4.128, 10.299], [0.719, 6.883, 12.243], [7.409, 1.679, 15.094], [1.568, 0.472, 20.756], [10.312, 8.578, 22.766], [6.877, 6.905, 19.102], [3.622, 9.346, 16.595], [3.315, 1.889, 21.239], [4.783, 8.678, 18.008], [3.086, 2.644, 13.218], [6.816, 0.519, 22.71], [3.25, 1.53, 19.042], [10.313, 7.138, 21.242], [3.304, 4.106, 15.877], [2.183, 5.639, 14.079], [8.598, 6.084, 18.46], [5.063, 8.252, 20.952], [3.133, 7.03, 19.149], [1.294, 0.726, 18.422], [3.883, 4.755, 18.58], [5.064, 9.725, 22.34], [8.575, 5.724, 20.756], [3.314, 0.52, 22.712], [8.561, 8.25, 20.954], [3.595, 3.065, 17.654], [4.386, 0.62, 16.969], [9.104, 6.242, 14.104], [6.81, 8.578, 22.768], [5.064, 3.004, 20.948], [6.816, 5.768, 22.711], [5.064, 4.475, 22.339], [0.367, 8.378, 16.741], [10.19, 9.588, 15.152], [10.317, 5.769, 22.716], [3.314, 5.77, 22.714], [3.315, 8.58, 22.766], [8.575, 0.472, 20.756], [1.566, 5.722, 20.756], [10.316, 0.518, 22.714], [8.56, 0.467, 18.59], [0.942, 1.101, 16.451], [8.565, 3.001, 20.954], [9.314, 7.184, 16.889], [6.604, 10.538, 14.321], [10.196, 1.66, 19.137], [1.564, 8.25, 20.955], [7.85, 1.257, 16.881], [1.813, 5.486, 18.696], [3.313, 7.14, 21.241], [6.812, 7.139, 21.242], [1.565, 9.725, 22.341], [2.159, 8.441, 15.379], [1.699, 3.581, 18.081], [1.686, 6.143, 16.719], [5.069, 0.476, 20.755], [10.316, 3.328, 22.763], [8.565, 9.724, 22.341], [6.813, 3.329, 22.765], [1.567, 3.001, 20.952], [1.567, 4.474, 22.341], [5.695, 4.512, 15.548], [3.317, 3.328, 22.765], [5.734, 9.07, 12.371], [4.992, 6.554, 18.486], [6.814, 1.891, 21.24], [10.504, 6.53, 19.081], [0.557, 4.159, 15.404], [8.568, 4.474, 22.34], [5.385, 10.632, 18.729], [6.739, 1.844, 19.082], [9.473, 4.368, 14.291], [10.316, 1.888, 21.239], [5.066, 5.725, 20.754], [7.944, 4.311, 18.052], [3.176, 7.67, 12.868], [3.208, 8.215, 14.294], [9.485, 8.033, 13.029], [4.745, 7.704, 10.995], [6.923, 3.142, 18.099], [5.413, 6.142, 16.599], [5.654, 3.291, 17.177], [3.952, 0.242, 13.453], [7.63, 3.805, 14.977]]}, "run_times": ["melt and quench of 2 cells with the learned potential PET-MAD, 64 runs (153 atoms): 1,815 to 4,744 s each on 4 vCPUs (AMD EPYC, Intel Xeon).", "r²SCAN relaxation, 127 runs (153 atoms): 96 to 649 s each on 16 vCPUs (AMD EPYC, Intel Xeon).", "HSE06 single point, 4 runs (153 atoms): 370 to 755 s each on 16 vCPUs (AMD EPYC, Intel Xeon)."]}